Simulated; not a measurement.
{"formula": "K2Mg2Si2O7", "space_group": "P-31m", "property": "phonon spectrum", "method": {"name": "harmonic phonons by finite displacements in r²SCAN", "program": "The DFT code for the forces and phonopy 4.13 for the interpolation, with our own scripts for the force constants and sums", "known_error": "In our tests of r²SCAN on insulators without moments, the highest optical frequency at Γ, without any longitudinal shift, was typically 1.3% from the measured one (91 crystals) and the entropy at 298 K 1.2% (62), with nine in ten within about 6 and 4%, but one soft polar mode was 30% too low."}, "notes": ["The force constants are from frozen waves at 4 distinct wavevectors, on a superlattice that is at least 10 Å across.", "The LO–TO splitting is from Born charges and ε∞ found by perturbation theory with r²SCAN.", "The optical frequencies at Γ are without the shift of the longitudinal modes.", "The sums over the modes are given whether or not the crystal survives to each temperature, and leave out anharmonicity and thermal expansion.", "An instability between the calculated wavevectors could be missed, as could a weak one to a uniform strain.", "The Debye temperature is that of a Debye spectrum with the same mean frequency, and can lie far from the usual one, which rests on the sound waves.", "The dispersion's lines are in the reciprocal axes of the conventional cell, and run from Γ up to the wave that doubles the primitive cell. A point with * is interpolated, which is least sure for the lowest branches, and can make a real mode imaginary. At ζ = 0 the longitudinal modes have their shift for that direction.", "The remaining notes are on the crystal's structure and ground state.", "The gap in r²SCAN is typically 20 to 30% too narrow, by our tests."], "structure": {"cell": {"a": 5.08, "c": 6.591}, "sites": [["K", "2c", "1/3", "2/3", 0], ["Mg", "2d", "1/3", "2/3", 0.5], ["Si", "2e", 0, 0, 0.2574], ["O", "1a", 0, 0, 0], ["O", "6k", 0.3106, 0, 0.319]], "relaxed_in": "r²SCAN", "starting_structure": "a calculated one from the Materials Project"}, "values": {"has_imaginary_modes": false, "highest_frequency_cm-1": 1017, "optical_frequencies_at_gamma_cm-1": [135, 143, 143, 212, 212, 215, 216, 216, 229, 229, 262, 309, 309, 331, 331, 344, 370, 370, 386, 396, 417, 425, 443, 443, 508, 508, 522, 522, 629, 792, 885, 910, 910, 920, 920, 933], "highest_longitudinal_frequency_at_gamma_cm-1": 1017, "frequencies_at_zone_boundary_cm-1": {"A": [101, 101, 113, 113, 151, 179, 179, 194, 217, 217, 241, 244, 244, 257, 292, 308, 308, 350, 354, 354, 390, 390, 390, 408, 408, 478, 506, 506, 527, 527, 562, 609, 856, 887, 909, 909, 920, 920, 985], "M": [111, 120, 141, 153, 169, 195, 203, 204, 210, 215, 250, 258, 258, 263, 280, 280, 301, 302, 338, 346, 371, 374, 381, 405, 415, 448, 454, 506, 531, 538, 539, 634, 794, 874, 923, 931, 935, 936, 1011], "L": [112, 139, 152, 158, 168, 177, 198, 204, 207, 236, 250, 258, 263, 269, 274, 278, 303, 304, 331, 343, 344, 371, 395, 415, 427, 431, 500, 521, 527, 550, 559, 561, 796, 871, 924, 935, 941, 954, 995]}, "dispersion_cm-1": {"(ζ, 0, 0)": {"ζ = 0": [0, 0, 0, 135, 143, 151, 212, 212, 215, 216, 217, 229, 229, 262, 309, 331, 331, 344, 370, 370, 386, 396, 402, 417, 425, 443, 446, 508, 508, 522, 548, 629, 792, 885, 910, 920, 920, 933, 1017], "ζ = 1/4*": [76, 92, 135, 135, 143, 171, 197, 209, 211, 223, 229, 240, 258, 265, 290, 307, 315, 323, 334, 367, 379, 380, 399, 414, 415, 446, 453, 509, 514, 531, 548, 632, 794, 879, 916, 922, 928, 937, 1015], "ζ = 1/2": [111, 120, 141, 153, 169, 195, 203, 204, 210, 215, 250, 258, 258, 263, 280, 280, 301, 302, 338, 346, 371, 374, 381, 405, 415, 448, 454, 506, 531, 538, 539, 634, 794, 874, 923, 931, 935, 936, 1011]}, "(ζ, ζ, 0)": {"ζ = 0": [0, 0, 0, 135, 143, 151, 212, 212, 215, 216, 217, 229, 229, 262, 309, 331, 331, 344, 370, 370, 386, 396, 402, 417, 425, 443, 446, 508, 508, 522, 548, 629, 792, 885, 910, 920, 920, 933, 1017], "ζ = 1/3*": [102, 138, 138, 172, 172, 178, 185, 198, 198, 229, 257, 257, 268, 268, 281, 285, 285, 311, 311, 335, 376, 376, 388, 405, 423, 452, 452, 506, 506, 545, 545, 634, 798, 874, 926, 926, 927, 980, 980], "ζ = 1/2": [111, 120, 141, 153, 169, 195, 203, 204, 210, 215, 250, 258, 258, 263, 280, 280, 301, 302, 338, 346, 371, 374, 381, 405, 415, 448, 454, 506, 531, 538, 539, 634, 794, 874, 923, 931, 935, 936, 1011]}, "(0, 0, ζ)": {"ζ = 0": [0, 0, 0, 135, 143, 143, 212, 212, 216, 216, 229, 229, 237, 262, 309, 309, 331, 331, 344, 370, 370, 386, 396, 417, 443, 443, 508, 508, 522, 522, 574, 629, 854, 885, 910, 910, 920, 920, 984], "ζ = 1/4*": [57, 57, 118, 136, 136, 143, 192, 192, 216, 216, 240, 240, 243, 260, 308, 308, 337, 344, 344, 347, 374, 374, 393, 431, 431, 454, 507, 507, 525, 525, 570, 619, 855, 886, 909, 909, 920, 920, 985], "ζ = 1/2": [101, 101, 113, 113, 151, 179, 179, 194, 217, 217, 241, 244, 244, 257, 292, 308, 308, 350, 354, 354, 390, 390, 390, 408, 408, 478, 506, 506, 527, 527, 562, 609, 856, 887, 909, 909, 920, 920, 985]}}, "density_of_states": {"bin_width_cm-1": 100, "percent_of_modes": [1, 18, 23, 17, 10, 12, 2, 2, 4, 12, 1]}, "mean_frequency_cm-1": 426, "mean_frequency_by_element_cm-1": {"K": 173, "Mg": 313, "Si": 581, "O": 486}, "debye_temperature_of_the_mean_frequency_K": 816, "widest_gap_cm-1": 152, "branch_groups": [{"branches": 32, "range_cm-1": [0, 634], "kinetic_energy_percent": {"O": 51, "K": 19, "Mg": 19, "Si": 12}}, {"branches": 1, "range_cm-1": [786, 856], "kinetic_energy_percent": {"O": 83, "Si": 16}}, {"branches": 1, "range_cm-1": [871, 887], "kinetic_energy_percent": {"O": 80, "Si": 20}}, {"branches": 5, "range_cm-1": [909, 1017], "kinetic_energy_percent": {"O": 62, "Si": 38}}], "zero_point_energy_meV_per_atom": 79.2, "vibrational_free_energy_meV_per_atom": {"50 K": 79, "100 K": 78, "200 K": 72, "298 K": 58, "600 K": -17, "1000 K": -169}, "vibrational_entropy_J_per_K_mol_atoms": {"50 K": 0.5, "100 K": 3.0, "200 K": 10.0, "298 K": 16.2, "600 K": 30.4, "1000 K": 42.3}, "isochoric_heat_capacity_J_per_K_mol_atoms": {"50 K": 1.6, "100 K": 6.4, "200 K": 13.7, "298 K": 17.7, "600 K": 22.4, "1000 K": 23.9}, "isochoric_specific_heat_at_298_K_J_per_g_K": 0.779, "mean_on_site_force_constant_N_per_m": {"K": 76, "Mg": 155, "Si": 706, "O": 284}, "rms_displacement_along_one_axis_at_298_K_Å": {"K": 0.092, "Mg": 0.072, "Si": 0.057, "O": 0.075}, "rms_displacement_along_one_axis_at_0_K_Å": {"K": 0.052, "Mg": 0.05, "Si": 0.039, "O": 0.054}, "rms_displacement_by_axis_at_298_K_Å": {"K": {"c": 0.09, "perpendicular to c": 0.094}, "Mg": {"c": 0.074, "perpendicular to c": 0.071}, "Si": {"c": 0.055, "perpendicular to c": 0.058}, "O": {"c": 0.074, "perpendicular to c": 0.075}}}, "ground_state": {"method": "r²SCAN", "program": "dft", "energy_above_hull_meV_per_atom": 12, "magnetic_order": "none"}, "notes_on_the_results": {"notes": ["The zone's boundary is listed only where a wave doubles the cell. The softest mode there has 80% of its kinetic energy on K and 13% on O, and moves the atoms mostly perpendicular to c. K moves furthest."]}, "run_times": {"this_property": ["r²SCAN single point, 13 runs (13 atoms, 96 k-points): 8 to 17 s each on 4 vCPUs (AMD EPYC), summing to 3.3 min.", "r²SCAN single point, 30 runs (26 atoms, 48 k-points): 8 to 15 s each on 16 vCPUs (AMD EPYC), summing to 5.5 min.", "r²SCAN DFPT permittivity and Born charges with their ground state (13 atoms, 81 k-points, further k-points of its own for the field's response): 11 s on 16 vCPUs (AMD EPYC).", "phonopy, phonon spectrum and thermal properties from given force constants (13 atoms): 9 s on 4 vCPUs (Intel Xeon).", "phonopy, phonon density of states from given force constants (13 atoms): 5 s on 4 vCPUs (Intel Xeon).", "phonopy, phonon dispersion from given force constants (13 atoms): 2 s on 4 vCPUs (Intel Xeon).", "Together these used 1.8 vCPU-hours."]}}